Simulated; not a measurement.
{"formula": "Pd12AuIn3", "space_group": "P4/mmm", "property": "plasma frequency and Fermi velocity", "method": {"name": "r²SCAN", "program": "The DFT code and BoltzTraP2 26.3.1", "known_error": "In our tests on 28 metals, its plasma frequencies missed the measured ones by 13% in the median and were mostly too high, most of all in the magnets Fe and FeSn, at 1.7 and 2.6 times the measured."}, "notes": ["BoltzTraP2 interpolated the bands from 9537 irreducible k-points. The sums over the Fermi surface are at 300 K, without spin–orbit coupling. The plasma frequency is Drude's, unscreened. All electrons are taken to have one mean free path λ, which isn't calculated. Correlations that make electrons heavier are left out."], "structure": {"cell": {"a": 4.007, "c": 15.796}, "sites": [["Pd", "1a", 0, 0, 0], ["Pd", "1b", 0, 0, 0.5], ["Pd", "2g", 0, 0, 0.248], ["Pd", "4i", 0, 0.5, 0.1242], ["Pd", "4i", 0, 0.5, 0.3739], ["Au", "1c", 0.5, 0.5, 0], ["In", "1d", 0.5, 0.5, 0.5], ["In", "2h", 0.5, 0.5, 0.249]], "relaxed_in": "r²SCAN", "starting_structure": "a calculated one from the Alexandria database"}, "values": {"plasma_frequency_eV": 4.01, "rms_fermi_velocity_1e5_m_per_s": 3.8, "resistivity_times_mean_free_path_1e-16_ohm_m2": 14.6, "lowest_plasma_frequency_eV": 3.59, "highest_plasma_frequency_eV": 4.2, "resistivity_times_mean_free_path_along_best_axis_1e-16_ohm_m2": 13.4, "resistivity_times_mean_free_path_along_worst_axis_1e-16_ohm_m2": 17.8}, "ground_state": {"method": "r²SCAN", "program": "dft", "energy_above_hull_meV_per_atom": 21, "magnetic_order": "none"}, "notes_on_the_results": {"notes": ["The plasma frequency is 4.20 eV in the ab plane and 3.59 along c, with a root mean square of 4.01. On their own k-mesh, these sums have 0.68 states per eV and atom at the Fermi level.", "The resistivity times λ is 13.4 × 10⁻¹⁶ Ω m² in the ab plane and 17.8 along c, with a harmonic mean of 14.6."]}, "run_times": {"this_property": ["r²SCAN single point with band energies, 35 runs (16 atoms, 196 k-points): from 7 s (bands at 40 k-points) to 85 s (bands at 597 k-points) on 16 vCPUs, summing to 23 min.", "BoltzTraP2, band interpolation and Boltzmann transport, 5 runs (16 atoms, 13 bands): from 5 s (40 irreducible k-points) to 13 s (1,309 irreducible k-points) on 4 vCPUs (AMD EPYC), summing to 40 s.", "BoltzTraP2, band interpolation and Boltzmann transport, 2 runs (16 atoms, 13 bands): 61 s (3,570 irreducible k-points) and 7.8 min (9,537 irreducible k-points) on 32 vCPUs.", "Together these used 11 vCPU-hours."]}}